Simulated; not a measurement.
{"formula": "LaPdAuSn", "space_group": "P6_3mc", "property": "electric field gradients and quadrupole couplings", "method": {"name": "r²SCAN", "program": "our DFT code", "known_error": "These runs use's own PAW data, which differ from the ground state's."}, "notes": ["The gradients are for atoms at rest. Vzz is the tensor's principal value of largest size. A coupling is the size of eQVzz/h, for the isotope's tabulated quadrupole moment Q (Stone, IAEA, INDC(NDS)-0833, 2021).", "Spin–orbit coupling is left out, which can move the gradients at and beside Au and Sn. In our tests it moved some heavy elements' by next to nothing, and Bi's in Bi₂Se₃ by over half."], "caution": "Some of these results are doubtful; see the notes after them.", "structure": {"cell": {"a": 4.709, "c": 9.591}, "sites": [["La", "2b", "1/3", "2/3", 0], ["Pd", "2b", "1/3", "2/3", 0.3363], ["Au", "2b", "1/3", "2/3", 0.663], ["Sn", "2a", 0, 0, 0.2659]], "relaxed_in": "r²SCAN", "starting_structure": "a calculated one from the Open Quantum Materials Database"}, "values": {"sites": {"La": {"Vzz_1e21_V_per_m2": -2.2, "asymmetry": 0.0, "isotope": "139La", "quadrupole_coupling_size_MHz": 11.0, "highest_NQR_line_MHz": 2.35}, "Pd": {"Vzz_1e21_V_per_m2": 2.37, "asymmetry": 0.0, "isotope": "105Pd", "quadrupole_coupling_size_MHz": 37.8, "highest_NQR_line_MHz": 11.3}, "Au": {"Vzz_1e21_V_per_m2": 6.26, "asymmetry": 0.0, "Vzz_axis": "along c (along its bonds to La and Pd)", "isotope": "197Au", "quadrupole_coupling_size_MHz": 82.8, "highest_NQR_line_MHz": 41.4}, "Sn": {"Vzz_1e21_V_per_m2": 1.27, "asymmetry": 0.0}}}, "ground_state": {"method": "r²SCAN", "program": "our DFT code", "energy_above_hull_meV_per_atom": 65, "magnetic_order": "none"}, "notes_on_the_results": {"notes": ["By Löwdin's projections in our DFT code, Au's d orbitals hold 9.60 electrons, and dxy + dx²−y² − (dxz + dyz)/2 − dz² is −0.02, with z along the axis of Vzz. These counts move charge from anions to cations, so they compare only between sites with like neighbours, and to about 0.03 electron. A positive imbalance makes Vzz more positive, but uneven p orbitals, which aren't counted, often outweigh it.", "The gradient at Pd is what is left of large parts that cancel. In our repeats of gradients over 0.3 × 10²¹ V/m² that passed our other checks, our DFT code's and VASP's sizes differed by over a quarter at 3 of 36 sites of Pd.", "The gradient at Au is less sure than the known error says. Those of linear gold(I) were 11 to 38% too small, and those of square-planar gold(III) up to 1.9 mm/s off, most of all where the measured one is near zero.", "At La, Pd and Sn, a coarser mesh of k-points may change the gradient by up to a quarter, or by 0.04 × 10²¹ V/m² where it is small."]}, "run_times": {"this_property": ["Our DFT code, r²SCAN single point with electric field gradients (8 atoms, 2,601 k-points): 2.6 min on 4 vCPUs (Intel Xeon).", "Our DFT code, r²SCAN single point with electric field gradients on a coarser k-mesh as a check (8 atoms, 1,372 k-points): 46 s on 4 vCPUs (Intel Xeon).", "Our DFT code, r²SCAN single point (8 atoms, 726 k-points): 46 s on 4 vCPUs (Intel Xeon).", "Together these used 17 vCPU-minutes."]}}